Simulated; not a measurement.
{"formula": "Y4Bi3Se", "space_group": "Cmmm", "property": "relaxed structure and formation energy", "method": {"name": "r²SCAN+rVV10", "program": "our DFT code"}, "notes": ["A learned potential took the relaxation's first steps, and DFT finished it. No distortion of lower symmetry was looked for, except any that an order of spins or orbitals brings, so the crystal may be unstable against one.", "The values with spin–orbit coupling rest on a further run, with no atom moved. All the others leave it out. In our tests on six compounds, our DFT code and VASP differed by 0.01 eV per atom on average in the coupling's effect on the formation energy.", "The hull is built from a list of measured and predicted phases of these elements, in the same method. Most of those were relaxed by a learned potential and then loosely by DFT, which in a few left the potential's cell as it was.", "In our tests the cohesive energies of 22 transition metals missed by 0.4 eV per atom on average, and a compound carries its elements' errors in proportion.", "Without spin–orbit coupling, which lowers free atoms of Tl, Pb, Bi and Po, the cohesive energy is too high.", "The states at the Fermi level are averaged over about 0.1 eV.", "A label such as Y1 counts that element's sites, in the structure's order.", "The formation energy is relative to hcp Y (ferromagnetic in r²SCAN+rVV10, unlike the real metal; the moments lower that metal by about 40 meV per Y atom), rhombohedral Bi and trigonal Se.", "Our list of phases has no other structure of this formula, so none was compared."], "structure": {"cell": {"a": 8.715, "b": 12.333, "c": 4.363}, "sites": [["Y", "4g", 0.2426, 0, 0], ["Y", "4j", 0, 0.2456, 0.5], ["Bi", "2c", 0.5, 0, 0.5], ["Bi", "4e", 0.25, 0.25, 0], ["Se", "2d", 0, 0, 0.5]], "relaxed_in": "r²SCAN+rVV10", "before_relaxation": {"source": "a calculated one from the Alexandria database", "space_group": "Cmmm", "cell": {"a": 8.788, "b": 12.412, "c": 4.39}, "sites": [["Y", "4g", 0.2407, 0, 0], ["Y", "4j", 0, 0.2448, 0.5], ["Bi", "2c", 0.5, 0, 0.5], ["Bi", "4e", 0.25, 0.25, 0], ["Se", "2d", 0, 0, 0.5]]}}, "values": {"formation_energy_eV_per_atom": -1.347, "energy_above_hull_meV_per_atom": 19, "cohesive_energy_eV_per_atom": 4.81, "band_gap_eV": 0.0, "states_at_fermi_level_per_eV_per_atom": 0.26, "unenhanced_sommerfeld_coefficient_mJ_per_K2_per_mol_of_atoms": 0.62, "density_g_per_cm3": 7.52, "volume_Å3_per_atom": 29.31, "magnetic_order": "none", "formation_energy_with_spin_orbit_eV_per_atom": -1.33, "band_gap_with_spin_orbit_eV": 0.0, "states_at_fermi_level_with_spin_orbit_per_eV_per_atom": 0.28, "dimensions_of_bonding": 3, "is_polar": false, "nearest_neighbours_Å": {"Y–Se": 3.03, "Y–Bi": 3.08}, "neighbours": {"Y1": "2 Se at 3.04 Å and 4 Bi (2 at 3.08 and 2 at 3.13 Å)", "Y2": "1 Se at 3.03 Å and 5 Bi (4 at 3.08 and 1 at 3.14 Å)", "Bi1": "6 Y (4 at 3.13 and 2 at 3.14 Å) [octahedron]", "Bi2": "6 Y at 3.08 Å [octahedron]", "Se": "6 Y (2 at 3.03 and 4 at 3.04 Å) [SeY₆ octahedron]"}, "lowest_mixture_of_other_formulas": [{"formula": "YBi", "space_group": "Fm-3m", "share_of_atoms": 0.75, "formation_energy_eV_per_atom": -1.141, "structure_is_from": "the Materials Project"}, {"formula": "YSe", "space_group": "Fm-3m", "share_of_atoms": 0.25, "formation_energy_eV_per_atom": -2.041, "structure_is_from": "the Materials Project"}], "energy_above_that_mixture_meV_per_atom": 19}, "notes_on_the_results": {"notes": ["No lower state came from starting with parallel spins."], "on_the_method": {"known_error": "On compounds with a large volume per atom in our tests, it missed measured formation enthalpies by 0.06 eV per atom and volumes by 1.7% on average. Its competing phases and elements may have used any of our builds. Put on one zero, their energies agreed within 0.13 meV per atom in nine of ten, but about one magnetic run in fifty ended in another state."}}, "run_times": {"relaxation_and_ground_state": ["The learned potential PET-MAD, first guess at the structure, which DFT may not use (8 atoms): 11 s on 4 vCPUs (AMD EPYC).", "Our DFT code, r²SCAN+rVV10 single point, 4 runs (8 atoms): from 7 s to 17 s (both of those: 128 k-points, spin-polarised, light settings) on 4 vCPUs (AMD EPYC), summing to 48 s.", "Our DFT code, r²SCAN+rVV10 single point (8 atoms, 384 k-points): 7 s on 16 vCPUs (AMD EPYC).", "Our DFT code, r²SCAN+rVV10 relaxation, 2 runs (8 atoms, 4 steps): 8 s (144 k-points) and 11 s (384 k-points) on 16 vCPUs (AMD EPYC).", "Our DFT code, r²SCAN+rVV10 single point with band energies (8 atoms, 224 k-points, bands at 166 k-points): 9 s on 16 vCPUs (AMD EPYC).", "Our DFT code, r²SCAN+rVV10 single point with density of states (8 atoms, 105 k-points, 840-point k-mesh for the density of states): 5 s on 16 vCPUs (AMD EPYC).", "Our DFT code, r²SCAN+rVV10+SOC single point with density of states (8 atoms, 105 k-points, 840-point k-mesh for the density of states): 27 s on 16 vCPUs (AMD EPYC).", "Together these used 22 vCPU-minutes."]}}